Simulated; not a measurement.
{"property": "capture of carriers at a defect's level", "host": "monoclinic HfO₂", "formula": "HfO2", "space_group": "P2_1/c", "defect": "Lu on a site of Hf next to Ta on a site of Hf", "symbol": "Lu_Hf–Ta_Hf", "level": "(+1/0)", "series": ["Capture at the levels of Lu_Hf–Ta_Hf in monoclinic HfO₂", "Capture at the (+1/0) level of Lu_Hf in monoclinic HfO₂, alone and with a neighbouring defect", "Capture at the (+1/0) level of Ta_Hf in monoclinic HfO₂, alone and with a neighbouring defect"], "method": "Every value is calculated by DFT, and not measured, in our plane-wave PAW DFT code. Each is under its method's name: the screened hybrid HSE06; DD-r²SCAN, which is r²SCAN with a share of 1/ε∞ = 0.22 of unscreened exact exchange; the middle-range hybrid HISS; or plain r²SCAN, whose gap is too narrow. The cell has 144 sites, on r²SCAN's lattice, with one mean-value k-point and smooth cutoffs centred on 510 eV (HSE06 and HISS) and 540 eV (DD-r²SCAN and r²SCAN). Each charge's start came from a search of many sites, shapes and spins in r²SCAN and HSE06, on an earlier build. HSE06 relaxed those starts. To find two states that a downhill path joins, one charge's structure is then given the other charge and relaxed. Each method relaxed both states at those spins, and followed each along the line through the minima, with closed shells kept unpolarised. Lower electronic states were searched for at both minima's structures, and not at the other points. The points take a looser SCF tolerance than the default, which moved a test's energy by under 0.2 meV. Where the carrier leaves its orbital on the defect, the difference of the two curves is extended as a straight line. Levels have Kumagai and Oba's correction (Phys. Rev. B 89, 195205), and count from that method's own band edges. The ions beyond the cell are added, as a second vibration that a point charge displaces, to the relaxation energies, Huang–Rhys factors, light, barriers and cross-sections. Cross-sections follow Alkauskas, Yan and Van de Walle (Phys. Rev. B 90, 075202), on each method's anharmonic curves. All take HSE06's electron–phonon coupling with the bands within 26 meV of the edge, uncorrected for the cell's charge, and a point charge's Sommerfeld factor at HSE06's harmonic mean mass. That analysis is by our own code. There is no spin–orbit coupling, dispersion term, vibrational entropy or narrowing of the gap by vibrations.", "lab_check": {"result": "This kind missed most of the marks that were set before it was compared with measurements. Only its levels passed. The figures are HSE06's, mostly for Si, Ge and GaN, and no gate oxide or silicon nitride was checked.", "levels": "Passed in HSE06 and DD-r²SCAN, and missed in the other two. 55 of 57 were found, and missed by 0.13 eV on average (10% of the gap), and by up to 0.67. DD-r²SCAN's missed by 0.13, HISS's by 0.18 and r²SCAN's by 0.28. Differences within a host missed by 0.14 eV, which is 90% of their mean size, though those over 0.2 eV had the right sign in 93% of pairs. The only three in oxides (Ga₂O₃ and ZnO) were all about 0.4 eV too shallow (34 to 71% of their depth). HSE06's gaps of GaN and AlN are 8% too narrow, and the other hybrids' 5 to 16% too wide. Oxides' gaps may be further off.", "relaxation_energies": "Missed. 20 were too large by 0.17 eV on average (53% of the measured mean), as an offset and not a factor, and the other hybrids' were larger still. In GaN about 0.07 eV of that comes from how the measured ones are defined. Changes within a host were good to 28%, and those over 0.1 eV had the right sign in 96% of pairs. Ten phonon energies were 37% too low, largely as they leave out the ions beyond the cell.", "light": "Missed. All 16 energies were too low, by 0.45 eV on average (17%; DD-r²SCAN's missed by 12% and HISS's by 11%) and by up to 1.3 in ZnO, though changes over 0.2 eV within a host all had the right sign. Ten widths in GaN were within 11% on average, but their order was unreliable.", "cross_sections": "Missed badly. 30 of 44 got a value. The 16 that release under three times their relaxation energy were off by a median factor of 10, and by up to 10⁵. The other 14 were off by a median factor of about 6,000, and by up to 10¹⁰ or more, nearly all too low, as were all 7 at attractive centres.", "barriers": "Missed. The cross-sections' own had a value for only 11, which missed by 0.02 eV on average, or as much as their size. Of the 16 classical barriers on the curves, 8 were under 0.1 eV, and the rest were 0.12 to 2.3 eV. So a high barrier or a small cross-section here doesn't show that the real capture is slow."}, "known_error": "A random sample, of 69 levels of 25 defects, was repeated in HSE06 in a cell about twice as large, at one k-point. In gaps over 2 eV the levels moved by 0.3% of the gap on average, the relaxation energies by 1.5% of their mean and the barriers by 5% of theirs. In narrower gaps those were 1.3%, 7% and 27%, the last mostly in a few cases. Cross-sections typically moved under twofold, but at worst by over 10⁵ (in Ge). By the later, fuller set of those repeats, about one in nine distances between the minima, and one in seven Huang–Rhys factors, moved by 10% or more. Searching 26 crossings in all coordinates changed their barriers by about 20% of their mean, and lowered 5 by over 0.1 eV. In a small cell, VASP's HSE06 repeated 172 sums of the two relaxation energies to 0.3% of their mean in the wider gaps, and to 0.5% in the narrower. In one more it ended in another electronic state, and was 55% higher. A barrier that rests on an extended curve is rough. Searching 61 defects again, with three times the random moves, found a lower state at 7 of their 183 stable charges (4%).", "definitions": "Q is the mass-weighted distance along the straight line from the higher charge's minimum (x = 0) to the lower's (x = 1). A charge's relaxation energy is its energy at the other's structure above its own minimum. Its phonon energy is from the cell's curvature along Q about that minimum, and its Huang–Rhys factor counts the phonons in its relaxation. A barrier on the curves is the least classical energy at which the two states meet, with the carrier at its band's edge. Tunnelling or a crossing off the line can make a real activation energy far lower, and a repulsive centre's field adds to it. Marcus's is (released − λ)²/4λ, for the mean relaxation energy λ, where the two are within twofold. A capture is inverted if it releases more than the final charge's relaxation energy. Light's energies are vertical ones, between the level and that band's edge. They're given where they lie in the gap and both charges keep the carrier on the defect, and don't show that it glows. A width is at half height, for a Gaussian. It takes one vibration along the line for all those in the cell, and so is narrower than they would give wherever soft and stiff ones both take part. A cross-section is for direct capture by many phonons alone, into one final structure, and is the coefficient over √(3kT/m), with the density-of-states mass. It leaves out capture through excited or hydrogen-like states, other vibrations, Auger capture and light, so a real one can be far larger. The carrier is taken to be in its band, though many oxides trap holes by themselves. A host's atom between the sites, with an empty site beside it, has sometimes just swung aside by about 1 Å, with its bonds whole. A small v is a vacancy.", "notes_with_values_in_HSE06_unless_they_name_another_method": ["In this host HSE06 traps a hole with no defect, about 0.11 eV from its band's edge. So a defect binds one only by as much as its level is deeper than that.", "Some of these results are doubtful; see the notes after them."], "band_gap_eV": {"HSE06": 5.72, "DD-r²SCAN": 6.58, "HISS": 6.58, "r²SCAN": 4.59}, "level_above_valence_band_eV": {"HSE06": 0.3, "DD-r²SCAN": 0.78, "HISS": 0.82}, "distance_between_the_minima_u½Å": {"HSE06": 3.35, "DD-r²SCAN": 3.55, "HISS": 3.69}, "longest_move_of_an_atom_Å": {"HSE06": 0.16, "DD-r²SCAN": 0.17, "HISS": 0.18}, "part_of_each_relaxation_energy_from_ions_beyond_the_cell_eV": 0.28, "states": [{"charge": 1, "net_spin_μB": 1, "structure_in_HSE06": "One Lu lies on a 7-fold site of Hf, with 7 O at 2.14 to 2.33 Å. One Ta lies on a 7-fold site of Hf, with 7 O at 1.91 to 2.20 Å. Those two atoms are 3.96 Å apart.", "relaxation_is_a_rough_one_from_an_extended_curve_in": "HSE06, DD-r²SCAN and HISS", "relaxation_energy_eV": {"HSE06": 0.98, "DD-r²SCAN": 1.2, "HISS": 1.32}, "phonon_energy_meV": {"HSE06": 24, "DD-r²SCAN": 25, "HISS": 26}, "Huang_Rhys_factor": {"HSE06": 32.0, "DD-r²SCAN": 40.0, "HISS": 43.0}}, {"charge": 0, "net_spin_μB": 0, "structure_in_HSE06": "One Lu lies on a 7-fold site of Hf, with 7 O at 2.13 to 2.31 Å. One Ta lies on a 7-fold site of Hf, with 7 O at 1.90 to 2.21 Å. Those two atoms are 3.94 Å apart.", "relaxation_energy_eV": {"HSE06": 1.26, "DD-r²SCAN": 1.37, "HISS": 1.46}, "phonon_energy_meV": {"HSE06": 28, "DD-r²SCAN": 28, "HISS": 28}, "Huang_Rhys_factor": {"HSE06": 38.0, "DD-r²SCAN": 42.0, "HISS": 45.0}}], "electron_capture": {"reaction": "Lu_Hf–Ta_Hf(+1) + e⁻ → Lu_Hf–Ta_Hf(0)", "centre": "attractive", "energy_released_eV": {"HSE06": 5.42, "DD-r²SCAN": 5.8, "HISS": 5.75}, "barrier_on_the_curves_eV": {"HSE06": "over 2.5", "DD-r²SCAN": "over 2.5", "HISS": "over 2.5"}, "Marcus's_barrier_eV": {"HSE06": "over 2.5", "DD-r²SCAN": "over 2.5", "HISS": "over 2.5"}, "emitted_light_eV": {"HSE06": 4.16, "DD-r²SCAN": 4.43, "HISS": 4.29}, "its_width_at_0_K_eV": {"HSE06": 0.53, "DD-r²SCAN": 0.54, "HISS": 0.55}, "doubts_on_the_cross_section": "In HSE06 the capture releases over three times its relaxation energy, where one vibration gives far too little, and other routes usually take over. An attractive centre often captures much faster through its hydrogen-like states.", "direct_multiphonon_cross_section_at_300_K_cm²": {"HSE06": "under 1e-24", "DD-r²SCAN": "under 1e-24", "HISS": "under 1e-24"}, "in_HSE06": {"coupling_eV_per_u½Å": 0.0044, "coupling_taken_at": "Lu_Hf–Ta_Hf(+1)", "Sommerfeld_factor_at_300_K": 10.0}}, "hole_capture": {"reaction": "Lu_Hf–Ta_Hf(0) + h⁺ → Lu_Hf–Ta_Hf(+1)", "centre": "neutral", "energy_released_eV": {"HSE06": 0.3, "DD-r²SCAN": 0.78, "HISS": 0.82}, "barrier_rests_on_an_extended_curve_in": "HSE06, DD-r²SCAN and HISS", "barrier_on_the_curves_eV": {"DD-r²SCAN": 0.04, "HISS": 0.05}, "Marcus's_barrier_eV": {"HSE06": 0.15, "DD-r²SCAN": 0.05, "HISS": 0.06}, "absorbed_light_that_frees_the_carrier_eV": {"HSE06": 1.56, "DD-r²SCAN": 2.15, "HISS": 2.29}, "doubts_on_the_cross_section": "A value over 1.4e-14 cm² passes what s-wave scattering allows at 300 K, so it only shows that the capture is very fast.", "direct_multiphonon_cross_section_at_300_K_cm²": {"HSE06": 1.3e-15, "DD-r²SCAN": 4e-14, "HISS": 2.5e-14}, "its_range_among_the_hybrids_in_decades": 1.5, "in_HSE06": {"coupling_eV_per_u½Å": 0.064, "coupling_taken_at": "Lu_Hf–Ta_Hf(+1)", "Sommerfeld_factor_at_300_K": 1.0, "coefficient_at_300_K_cm³_per_s": 8.8e-09, "cross_section_cm²": {"150 K": 2.1e-16, "450 K": 3.1e-15}, "its_activation_energy_near_300_K_eV": 0.06}}, "agreement_between_methods": {"the_level_lies": {"in the gap's lower half": "HSE06, DD-r²SCAN and HISS"}, "the_lower_barrier_on_the_curves_is": {"the hole's": "HSE06, DD-r²SCAN and HISS"}, "the_electron's_capture_is": {"inverted": "HSE06, DD-r²SCAN and HISS"}, "the_hole's_capture_is": {"not inverted": "HSE06, DD-r²SCAN and HISS"}, "range_of_λ_among_the_hybrids_as_percent_of_its_mean": 22}, "atoms_in_HSE06": {"orbital_that_takes_the_carrier": "By Löwdin's projections at x = 0.5 and one k-point, which can make like atoms differ, it has 53% on O13 (mostly p), 8% on O15 (mostly p), 8% on O14 (mostly p) and 5% on O17 (mostly p), and 8% on the half of the atoms that is furthest from the defect.", "bonds_and_near_distances_that_change_most_Å_from_+1_to_0": ["Hf2–O13 2.162 → 2.009", "O19–Hf2 2.120 → 2.250", "Hf1–O13 2.138 → 2.022", "O13–Lu1 2.326 → 2.227", "Hf1–O16 2.100 → 2.197", "Hf1–O18 2.167 → 2.255"], "columns": "atom | place at x = 0, in Å from the defect's middle | move to x = 1, in Å | moments at x = 0 and 1, in μB | Bader charges likewise", "nearest_atoms": ["Lu1 | -1.44 -1.34 0.20 | 0.00 0.03 0.04 | 0.01 0.00 | 2.25 2.24", "Ta1 | 1.44 1.34 -0.20 | 0.00 0.00 -0.01 | 0.00 0.00 | 3.10 3.09", "O1 | -0.16 0.32 -0.43 | 0.01 0.00 -0.05 | 0.03 0.00 | -1.29 -1.30", "O2 | 0.32 2.79 0.47 | 0.00 -0.01 0.01 | 0.00 0.00 | -1.31 -1.32", "O3 | 0.75 1.95 -2.04 | 0.00 0.01 -0.01 | 0.00 0.00 | -1.33 -1.34", "O4 | 2.97 2.40 -1.13 | 0.00 0.00 0.00 | 0.00 0.00 | -1.38 -1.38", "O5 | 2.06 -0.11 1.16 | 0.01 0.03 -0.01 | 0.01 0.00 | -1.38 -1.38", "O6 | 0.38 -2.40 0.58 | -0.01 0.01 -0.03 | 0.00 0.00 | -1.36 -1.36", "O7 | -2.15 -2.82 -1.24 | 0.00 0.01 0.01 | 0.00 0.00 | -1.41 -1.41", "O8 | 2.55 2.32 1.40 | 0.00 0.02 0.01 | 0.00 0.00 | -1.39 -1.39", "O9 | 2.50 -0.19 -1.38 | 0.00 -0.01 -0.01 | 0.00 0.00 | -1.40 -1.40", "O10 | -2.57 -2.86 1.47 | -0.02 -0.02 0.00 | 0.01 0.00 | -1.40 -1.41", "O11 | -3.01 -0.11 1.30 | -0.07 -0.01 -0.03 | 0.01 0.00 | -1.41 -1.41", "O12 | -2.56 -0.20 -1.43 | 0.00 0.01 -0.01 | 0.00 0.00 | -1.41 -1.41", "O13 | -0.60 -0.57 2.23 | -0.07 -0.03 -0.02 | 0.74 0.00 | -0.86 -1.36", "Hf1 | 1.15 -1.78 2.42 | -0.15 0.06 -0.01 | 0.00 0.00 | 2.75 2.76", "Hf2 | -1.97 0.96 2.90 | 0.10 -0.09 -0.04 | 0.00 0.00 | 2.77 2.76", "O14 | -0.19 -3.12 3.15 | 0.03 -0.10 -0.01 | 0.06 0.00 | -1.33 -1.36", "O15 | -0.16 1.91 3.07 | 0.00 0.08 0.07 | 0.07 0.00 | -1.33 -1.36", "O16 | 2.68 -2.84 1.45 | -0.04 0.03 0.00 | 0.00 0.00 | -1.40 -1.41", "O17 | -1.15 0.23 4.73 | 0.01 0.02 0.04 | 0.02 0.00 | -1.35 -1.36", "O18 | 2.18 -2.78 4.05 | -0.02 0.02 0.01 | 0.00 0.00 | -1.41 -1.41", "O19 | -2.97 2.43 4.05 | 0.00 0.00 0.00 | 0.00 0.00 | -1.40 -1.41"]}, "curves_in_HSE06": {"columns": "x | Q in u½Å | the cell's energy in eV above its own minimum, of Lu_Hf–Ta_Hf(+1) | of Lu_Hf–Ta_Hf(0). Brackets mark a point that the curve leaves out, as one charge's electrons are changing their state there or before it, and a dash one that wasn't obtained.", "points": ["-1.72 | -5.77 | 2.606 | 6.756", "-1.28 | -4.27 | 1.406 | 4.784", "-0.85 | -2.84 | 0.609 | 3.203", "-0.44 | -1.48 | 0.161 | 1.984", "0.00 | 0.00 | 0.000 | 0.974", "0.25 | 0.84 | 0.046 | 0.555", "0.50 | 1.67 | 0.166 | 0.251", "0.75 | 2.51 | (0.295) | 0.064", "1.00 | 3.35 | (0.339) | 0.000", "1.37 | 4.59 | (0.489) | 0.148", "1.75 | 5.84 | (0.930) | 0.612", "2.12 | 7.08 | (1.703) | 1.414", "2.49 | 8.34 | (2.874) | 2.616"]}, "host_crystal": {"primitive_cell_Å": ["5.1136 0.0000 -0.0068", "0.0000 5.1816 0.0000", "-0.8647 0.0000 5.2237"], "supercell_matrix": [[-1, 2, -1], [1, 2, 1], [2, -1, -1]], "nearest_image_Å": 12.4, "means_over_directions_in_r²SCAN": {"optical_permittivity": 4.55, "static_permittivity": 17.6, "mean_longitudinal_optical_phonon_meV": 83}, "masses_of_one_band_and_valley_in_HSE06": {"electron": {"density_of_states": 1.6, "harmonic_mean": 1.3}, "hole": {"density_of_states": 3.1, "harmonic_mean": 2.7}}}, "notes_on_the_results": {"notes_with_values_in_HSE06_unless_they_name_another_method": ["In DD-r²SCAN the carrier changes its orbital on the defect between the minima. The curves keep to one orbital, so barriers beyond that change are less sure.", "In r²SCAN a carrier spread over the cell on relaxing, so there are no values.", "With no defect, this host traps two holes in HSE06 as an O–O bond, and this level is little deeper than that, if at all. "]}, "run_times": ["HSE06 relaxation and search for lower electronic states in our DFT code, 3 runs (144 atoms): 29 to 47 s each on one H100.", "HSE06 in our DFT code: both charges' relaxations, the points of both curves, and the searches for lower electronic states (144 atoms): 358 s on one H100.", "HSE06 relaxation of the perfect supercell, and band edges in the primitive cell, in our DFT code (144 atoms): 19 s on one H200.", "HSE06 electron–phonon couplings with the band edges in our DFT code (144 atoms): 134 s on one H100.", "DD-r²SCAN in our DFT code: both charges' relaxations, the points of both curves, and the searches for lower electronic states (144 atoms): 339 s on one H100.", "DD-r²SCAN relaxation of the perfect supercell, and band edges in the primitive cell, in our DFT code (144 atoms): 17 s on one H200.", "HISS in our DFT code: both charges' relaxations, the points of both curves, and the searches for lower electronic states (144 atoms): 360 s on one H100.", "HISS relaxation of the perfect supercell, and band edges in the primitive cell, in our DFT code (144 atoms): 49 s on one H200.", "r²SCAN in our DFT code: both charges' relaxations, the points of both curves, and the searches for lower electronic states (144 atoms): 916 s on 32 vCPUs (Intel Xeon 6975P-C).", "r²SCAN relaxation of the perfect supercell, and band edges in the primitive cell, in our DFT code (144 atoms): 20 s on 32 vCPUs (AMD EPYC)."]}